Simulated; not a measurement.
{"formula": "AmP2O7", "space_group": "Pca2_1", "property": "electric field gradients and quadrupole couplings", "method": {"name": "r²SCAN", "program": "dft", "known_error": "In our tests on 74 crystals, none a known magnet or with a U, 83 quadrupole couplings lay typically 10% from the measured ones, but small ones can be far off, and in four salts with nearly degenerate d orbitals Fe's Mössbauer splittings were mostly 1.6 to 3 times too large."}, "notes": ["The gradients are for atoms at rest. Vzz is the tensor's principal value of largest size. A coupling is the size of eQVzz/h, for the isotope's tabulated quadrupole moment Q (Stone, IAEA, INDC(NDS)-0833, 2021). A site's number counts its element's sites in the structure's order.", "Spin–orbit coupling is left out, which can move the gradients at and beside Am. In our tests it moved some heavy elements' by next to nothing, and Bi's in Bi₂Se₃ by over half.", "The gradients are those of the magnetic state, whose order, uneven filling of the orbitals or slight distortion can give a site a gradient or an asymmetry that the structure's symmetry forbids. Where it makes a site's atoms differ, the largest is given. An NQR line leaves out the hyperfine field of that order, which would split it.", "The remaining notes are on the crystal's structure and ground state.", "Nearly all the compounds of Am from which the hull is built are copies of like elements' compounds, so a missing competing phase is likelier than usual.", "A partly filled 5f shell has several states in r²SCAN, and a calculation can end in one that is up to 0.1 eV per atom above the lowest, with another gap and another ranking of the magnetic orders. An order of the 5f electrons can distort a crystal far more here than it really does: in our tests it strained a cubic one by 3.5%. In our tests against measurement, r²SCAN bound trivalent americium too weakly, by about 0.8 eV for each Am atom, and tetravalent by 0.4. So it can make americium divalent where it really isn't.", "r²SCAN puts the filled 5f levels of americium too high and the empty ones too low, so the real gap may be much wider than r²SCAN's, as it was by 1.5 to 2 eV in our tests of three dioxides.", "r²SCAN can choose the wrong magnetic order, or give one to a crystal that really has none."], "caution": "Some of these results are doubtful; see the notes after them.", "structure": {"cell": {"a": 8.644, "b": 16.808, "c": 8.633}, "sites": [["Am", "4a", 0.0002, 0.1339, 0], ["Am", "4a", 0.0131, 0.6201, 0.0569], ["P", "4a", 0.0922, 0.1801, 0.4112], ["P", "4a", 0.1002, 0.6693, 0.4408], ["P", "4a", 0.1033, 0.9329, 0.102], ["P", "4a", 0.1101, 0.4122, 0.1524], ["O", "4a", 0.0226, 0.0999, 0.4831], ["O", "4a", 0.0301, 0.2503, 0.503], ["O", "4a", 0.0389, 0.4035, 0.3122], ["O", "4a", 0.0424, 0.1807, 0.2426], ["O", "4a", 0.0463, 0.9153, 0.2641], ["O", "4a", 0.0481, 0.3397, 0.0494], ["O", "4a", 0.0633, 0.4885, 0.0734], ["O", "4a", 0.0808, 0.615, 0.3028], ["O", "4a", 0.099, 0.7566, 0.3965], ["O", "4a", 0.1082, 0.022, 0.0704], ["O", "4a", 0.2165, 0.3985, 0.6574], ["O", "4a", 0.2331, 0.1725, 0.9259], ["O", "4a", 0.2392, 0.6452, 0.5368], ["O", "4a", 0.2416, 0.8945, 0.5687]], "relaxed_in": "r²SCAN", "starting_structure": "a guess, made by putting other elements into another crystal's structure, with its cell estimated from like compounds, by learned potentials and a fit to DFT's volumes"}, "values": {"sites": {"Am1": {"Vzz_1e21_V_per_m2": null}, "Am2": {"Vzz_1e21_V_per_m2": null}, "P1": {"Vzz_1e21_V_per_m2": 5.23, "asymmetry": 0.16}, "P2": {"Vzz_1e21_V_per_m2": 4.68, "asymmetry": 0.09}, "P3": {"Vzz_1e21_V_per_m2": 4.77, "asymmetry": 0.19}, "P4": {"Vzz_1e21_V_per_m2": 4.81, "asymmetry": 0.24}, "O1": {"Vzz_1e21_V_per_m2": 14.5, "asymmetry": 0.28, "Vzz_axis": "at 18° to its shortest bond (to P)", "isotope": "17O", "quadrupole_coupling_size_MHz": 8.95, "highest_NQR_line_MHz": 2.64}, "O2": {"Vzz_1e21_V_per_m2": 8.61, "asymmetry": 0.14, "Vzz_axis": "towards a neighbouring P", "isotope": "17O", "quadrupole_coupling_size_MHz": 5.33, "highest_NQR_line_MHz": 1.59}, "O3": {"Vzz_1e21_V_per_m2": 9.56, "asymmetry": 0.11, "Vzz_axis": "towards a neighbouring P", "isotope": "17O", "quadrupole_coupling_size_MHz": 5.92, "highest_NQR_line_MHz": 1.77}, "O4": {"Vzz_1e21_V_per_m2": 8.73, "asymmetry": 0.1, "Vzz_axis": "towards a neighbouring P", "isotope": "17O", "quadrupole_coupling_size_MHz": 5.41, "highest_NQR_line_MHz": 1.62}, "O5": {"Vzz_1e21_V_per_m2": 8.75, "asymmetry": 0.07, "Vzz_axis": "towards a neighbouring P", "isotope": "17O", "quadrupole_coupling_size_MHz": 5.42, "highest_NQR_line_MHz": 1.62}, "O6": {"Vzz_1e21_V_per_m2": 13.1, "asymmetry": 0.45, "Vzz_axis": "at 24° to its shortest bond (to P)", "isotope": "17O", "quadrupole_coupling_size_MHz": 8.08, "highest_NQR_line_MHz": 2.34}, "O7": {"Vzz_1e21_V_per_m2": 8.52, "asymmetry": 0.04, "Vzz_axis": "towards a neighbouring P", "isotope": "17O", "quadrupole_coupling_size_MHz": 5.27, "highest_NQR_line_MHz": 1.58}, "O8": {"Vzz_1e21_V_per_m2": 8.81, "asymmetry": 0.29, "Vzz_axis": "towards a neighbouring P", "isotope": "17O", "quadrupole_coupling_size_MHz": 5.45, "highest_NQR_line_MHz": 1.61}, "O9": {"Vzz_1e21_V_per_m2": 8.72, "asymmetry": 0.34, "Vzz_axis": "towards a neighbouring P", "isotope": "17O", "quadrupole_coupling_size_MHz": 5.4, "highest_NQR_line_MHz": 1.59}, "O10": {"Vzz_1e21_V_per_m2": 9.74, "asymmetry": 0.19, "Vzz_axis": "towards a neighbouring P", "isotope": "17O", "quadrupole_coupling_size_MHz": 6.03, "highest_NQR_line_MHz": 1.8}, "O11": {"Vzz_1e21_V_per_m2": 9.38, "asymmetry": 0.19, "Vzz_axis": "towards a neighbouring P", "isotope": "17O", "quadrupole_coupling_size_MHz": 5.81, "highest_NQR_line_MHz": 1.73}, "O12": {"Vzz_1e21_V_per_m2": 9.65, "asymmetry": 0.16, "Vzz_axis": "towards a neighbouring P", "isotope": "17O", "quadrupole_coupling_size_MHz": 5.98, "highest_NQR_line_MHz": 1.78}, "O13": {"Vzz_1e21_V_per_m2": 9.04, "asymmetry": 0.25, "Vzz_axis": "towards a neighbouring P", "isotope": "17O", "quadrupole_coupling_size_MHz": 5.59, "highest_NQR_line_MHz": 1.66}, "O14": {"Vzz_1e21_V_per_m2": 9.65, "asymmetry": 0.08, "Vzz_axis": "towards a neighbouring P", "isotope": "17O", "quadrupole_coupling_size_MHz": 5.97, "highest_NQR_line_MHz": 1.79}}}, "ground_state": {"method": "r²SCAN", "program": "dft", "energy_above_hull_meV_per_atom": 4, "magnetic_order": "ferromagnetic", "kind_of_order_is_decided_in_this_method": false}, "notes_on_the_results": {"notes": ["In 10²¹ V/m², Vzz comes out as −18.1 (asymmetry 1.00) at Am1 and +26.9 (asymmetry 0.83) at Am2. That isn't given as a value, since the f shell may be partly filled, and this calculation can't be relied on for which of its orbitals are filled.", "By Löwdin's projections, O1's p orbital along the axis of Vzz holds 1.48 electrons, and the two across it 1.82 each on average; O10's p orbital along the axis of Vzz holds 1.51 electrons, and the two across it 1.75 each on average; O6's p orbital along the axis of Vzz holds 1.48 electrons, and the two across it 1.80 each on average. These counts move charge from anions to cations, so they compare only between sites with like neighbours, and to about 0.03 electron. In our tests such counts followed large changes of a gradient, but not always those of about 10%.", "Where the asymmetry is near 1, Vzz's sign and axis say little.", "The remaining notes are on the crystal's structure and ground state.", "The crystal's relaxation began in space group Pa-3 with 40 atoms in the primitive cell, and didn't keep that symmetry.", "The ground state's moments on americium are the spins alone, without the orbital moments that spin–orbit coupling brings. The real moments on americium, and their order, may be quite different, or they may vanish."]}, "run_times": {"this_property": ["r²SCAN single point with electric field gradients (80 atoms, 36 k-points, spin-polarised): 8.9 min on 16 vCPUs (AMD EPYC).", "r²SCAN single point (80 atoms, 36 k-points, spin-polarised): 23 min on 16 vCPUs (Intel Xeon).", "Together these used 8.6 vCPU-hours."]}}